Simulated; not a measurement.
{"formula": "HfZrAl2", "space_group": "P4/mmm", "property": "relaxed structure and formation energy", "method": {"name": "r²SCAN", "program": "dft", "known_error": "On alloys and other crystals with few anions or none in our tests, it missed measured formation enthalpies by 0.05 eV per atom and volumes by 1.5% on average. Its competing phases and elements may have used any of our builds. Put on one zero, their energies agreed within 0.13 meV per atom in nine of ten, but about one magnetic run in fifty ended in another state."}, "notes": ["A learned potential took the relaxation's first steps, and DFT finished it. No distortion of lower symmetry was looked for, except any that an order of spins or orbitals brings, so the crystal may be unstable against one.", "The values with spin–orbit coupling rest on a further run, with no atom moved. All the others leave it out.", "The hull is built from a list of measured and predicted phases of these elements, in the same method. Most of those were relaxed by a learned potential and then loosely by DFT, which in a few left the potential's cell as it was.", "In our tests the cohesive energies of 22 transition metals missed by 0.4 eV per atom on average, and a compound carries its elements' errors in proportion.", "The states at the Fermi level are averaged over about 0.1 eV.", "The formation energy is relative to hcp Hf, ω-Zr (lower in r²SCAN than its usual form) and fcc Al."], "values": {"formation_energy_eV_per_atom": -0.435, "energy_above_hull_meV_per_atom": 82, "cohesive_energy_eV_per_atom": 5.24, "band_gap_eV": 0.0, "states_at_fermi_level_per_eV_per_atom": 0.65, "unenhanced_sommerfeld_coefficient_mJ_per_K2_per_mol_of_atoms": 1.53, "density_g_per_cm3": 7.11, "volume_Å3_per_atom": 18.9, "magnetic_order": "none", "formation_energy_with_spin_orbit_eV_per_atom": -0.435, "band_gap_with_spin_orbit_eV": 0.0, "states_at_fermi_level_with_spin_orbit_per_eV_per_atom": 0.65, "dimensions_of_bonding": 3, "is_polar": false, "nearest_neighbours_Å": {"Hf–Al": 2.98, "Zr–Al": 2.98}, "neighbours": {"Hf": "8 Al at 2.98 Å and 4 Zr at 3.01 Å [cuboctahedron]", "Zr": "8 Al at 2.98 Å and 4 Hf at 3.01 Å [cuboctahedron]", "Al": "4 Hf at 2.98 Å, 4 Zr at 2.98 Å and 4 Al at 3.01 Å [cuboctahedron]"}, "lowest_mixture_of_other_formulas": [{"formula": "Hf2Zr2Al3", "space_group": "P6/mmm", "share_of_atoms": 0.525, "formation_energy_eV_per_atom": -0.49, "structure_is_from": "OQMD"}, {"formula": "ZrAl2", "space_group": "P6_3/mmc", "share_of_atoms": 0.3, "formation_energy_eV_per_atom": -0.607, "structure_is_from": "the Materials Project"}, {"formula": "Hf4Al3", "space_group": "P6/mmm", "share_of_atoms": 0.175, "formation_energy_eV_per_atom": -0.446, "structure_is_from": "the Materials Project"}], "energy_above_that_mixture_meV_per_atom": 82}, "structure": {"cell": {"a": 4.259, "c": 4.169}, "sites": [["Hf", "1a", 0, 0, 0], ["Zr", "1c", 0.5, 0.5, 0], ["Al", "2e", 0, 0.5, 0.5]], "relaxed_in": "r²SCAN", "before_relaxation": {"source": "a calculated one from the Alexandria database", "space_group": "P4/mmm", "cell": {"a": 4.278, "c": 4.168}, "sites": [["Hf", "1a", 0, 0, 0], ["Zr", "1c", 0.5, 0.5, 0], ["Al", "2e", 0, 0.5, 0.5]]}}, "notes_on_the_results": {"notes": ["Another structure of this formula, one from Alexandria in space group Amm2, lies 49 meV per atom below the crystal. That structure has a formation energy of −0.484 eV per atom and 19.2 Å³ per atom, and is listed with 4 atoms in its primitive cell. On its own mesh of k-points, that structure's gap is zero in r²SCAN.", "No lower state came from starting with parallel or opposed spins. The first, coarse run had moments, which died in the relaxation."]}, "run_times": {"relaxation_and_ground_state": ["The learned potential PET-MAD, first guess at the structure, which DFT may not use (4 atoms): 15 s on 4 vCPUs (Intel Xeon).", "r²SCAN single point, 10 runs: from 4 s (4 atoms, 384 k-points, light settings) to 14 s (8 atoms, 192 k-points, spin-polarised, light settings) on 4 vCPUs, summing to 94 s.", "r²SCAN relaxation, 2 runs (4 atoms, 490 k-points, spin-polarised, 5 steps): 18 to 21 s each on 4 vCPUs (Intel Xeon).", "r²SCAN relaxation (4 atoms, 2,662 k-points, 5 steps): 11 s on 16 vCPUs (Intel Xeon).", "r²SCAN single point with band energies (4 atoms, 588 k-points, bands at 270 k-points): 9 s on 4 vCPUs (Intel Xeon).", "r²SCAN single point with density of states (4 atoms, 2,000 k-points): 12 s on 4 vCPUs (Intel Xeon).", "r²SCAN+SOC single point with density of states (4 atoms, 2,000 k-points): 14 s on 16 vCPUs (Intel Xeon).", "Together these used 18 vCPU-minutes."]}}